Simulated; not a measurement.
{"formula": "V2Co4Ni3", "space_group": "C2/m", "property": "relaxed structure and formation energy", "method": {"name": "r²SCAN", "program": "dft", "known_error": "On magnetic metals in our tests, it missed measured formation enthalpies by 0.08 eV per atom and volumes by 2% on average. Its competing phases and elements may have used any of our builds. Put on one zero, their energies agreed within 0.13 meV per atom in nine of ten, but about one magnetic run in fifty ended in another state."}, "notes": ["A learned potential took the relaxation's first steps, and DFT finished it. No distortion of lower symmetry was looked for, except any that an order of spins or orbitals brings, so the crystal may be unstable against one.", "The hull is built from a list of measured and predicted phases of these elements, in the same method. Most of those were relaxed by a learned potential and then loosely by DFT, which in a few left the potential's cell as it was.", "In our tests the cohesive energies of 22 transition metals missed by 0.4 eV per atom on average, and a compound carries its elements' errors in proportion.", "The states at the Fermi level are averaged over about 0.1 eV.", "A label such as Co1 counts that element's sites, in the structure's order.", "The formation energy is relative to bcc V, ferromagnetic fcc Co (lower in r²SCAN than its usual form) and ferromagnetic fcc Ni.", "Our list of phases has no other structure of this formula, so none was compared.", "r²SCAN puts the magnetic metals Cr, Fe and Co too low in energy beside many of their compounds, so one that has been made can seem unstable, most of all where that element is among its competing phases. In our tests, the formation energies of CoSb, Co₂P, Zr₂Co, HfCo₂, FeGe, FeSi and Cr₃Si lay about 0.1 to 0.2 eV per atom above measured ones, but those of Pt's alloys with Cr or Fe (CrPt₃, FePt, FePt₃ and Fe₃Pt) lay about as far below.", "r²SCAN can give a metal moments that are too large, or that the real one lacks, and can choose the wrong order."], "values": {"formation_energy_eV_per_atom": -0.052, "energy_above_hull_meV_per_atom": 81, "cohesive_energy_eV_per_atom": 4.74, "band_gap_eV": 0.0, "states_at_fermi_level_per_eV_per_atom": 0.96, "unenhanced_sommerfeld_coefficient_mJ_per_K2_per_mol_of_atoms": 2.27, "density_g_per_cm3": 8.59, "volume_Å3_per_atom": 11.03, "magnetic_order": "ferrimagnetic", "kind_of_order_is_decided_in_this_method": true, "net_moment_μB_per_formula_unit": 5.29, "dimensions_of_bonding": 3, "is_polar": false, "nearest_neighbours_Å": {"Co–Co": 2.45, "Co–Ni": 2.47, "V–Co": 2.48}, "neighbours": {"V": "7 Co (2 at 2.48 and 5 at 2.51 Å) and 5 Ni (1 at 2.49, 2 at 2.50 and 2 at 2.51 Å) [cuboctahedron]", "Co1": "3 Co (1 at 2.45 and 2 at 2.54 Å), 6 Ni (2 at 2.47, 3 at 2.51 and 1 at 2.53 Å) and 3 V (1 at 2.48 and 2 at 2.51 Å) [cuboctahedron]", "Co2": "4 Co (2 at 2.45 and 2 at 2.54 Å), 4 Ni (1 at 2.47, 2 at 2.49 and 1 at 2.53 Å) and 4 V (1 at 2.48 and 3 at 2.51 Å) [cuboctahedron]", "Ni1": "8 Co (2 at 2.47, 4 at 2.49 and 2 at 2.53 Å) and 4 V at 2.51 Å [cuboctahedron]", "Ni2": "6 Co (2 at 2.47, 3 at 2.51 and 1 at 2.53 Å), 3 V (1 at 2.49 and 2 at 2.50 Å) and 3 Ni (2 at 2.49 and 1 at 2.51 Å) [cuboctahedron]"}, "shortest_distances_of_other_pairs_Å": {"V–V": 3.54}, "lowest_mixture_of_other_formulas": [{"formula": "VNi3", "space_group": "I4/mmm", "share_of_atoms": 0.444, "formation_energy_eV_per_atom": -0.223, "structure_is_from": "the Materials Project"}, {"formula": "Co", "share_of_atoms": 0.333}, {"formula": "VCo", "space_group": "Pm-3m", "share_of_atoms": 0.222, "formation_energy_eV_per_atom": -0.155, "structure_is_from": "the Materials Project"}], "energy_above_that_mixture_meV_per_atom": 81}, "structure": {"cell": {"a": 7.867, "b": 3.541, "c": 7.502, "beta": 108.11}, "sites": [["V", "4i", 0.3348, 0, 0.7763], ["Co", "4i", 0.0029, 0, 0.6642], ["Co", "4i", 0.3299, 0, 0.1058], ["Ni", "2a", 0, 0, 0], ["Ni", "4i", 0.3323, 0, 0.4436]], "relaxed_in": "r²SCAN", "before_relaxation": {"source": "a calculated one from the Alexandria database", "space_group": "C2/m", "cell": {"a": 7.865, "b": 3.568, "c": 7.498, "beta": 107.49}, "sites": [["V", "4i", 0.3313, 0, 0.7803], ["Co", "4i", 0.0008, 0, 0.6652], ["Co", "4i", 0.3352, 0, 0.1107], ["Ni", "2a", 0, 0, 0], ["Ni", "4i", 0.3345, 0, 0.446]]}}, "run_times": {"relaxation_and_ground_state": ["The learned potential PET-OMat, first guess at the structure, which DFT may not use (9 atoms): 14 s on 4 vCPUs (AMD EPYC).", "r²SCAN single point (9 atoms, 98 k-points, spin-polarised): 46 s on 4 vCPUs (Intel Xeon).", "r²SCAN single point (9 atoms, 576 k-points, spin-polarised, light settings): 43 s on 16 vCPUs (Intel Xeon).", "r²SCAN relaxation, 3 runs (spin-polarised): from 39 s (9 atoms, 384 k-points, 8 steps) to 2.3 min (18 atoms, 192 k-points, 8 steps) on 16 vCPUs (Intel Xeon), summing to 5.0 min.", "r²SCAN single point (9 atoms, 576 k-points, light settings): 28 s on 4 vCPUs (Intel Xeon).", "r²SCAN single point, 49 runs (spin-polarised): from 13 s (9 atoms, 576 k-points, light settings) to 2.5 min (18 atoms, 288 k-points, light settings) on 16 vCPUs, summing to 39 min.", "r²SCAN single point with band energies, 2 runs (9 atoms, 1,152 k-points, spin-polarised): 64 s (bands at 297 k-points) and 80 s (bands at 296 k-points) on 16 vCPUs (Intel Xeon).", "Together these used 13 vCPU-hours."]}}